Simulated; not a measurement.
{"material": "amorphous Hf₆₈Te₃₂ oxide", "family": "optical oxide films and glasses", "design": {"base": "Hf", "second": "Te", "second_percent": 32, "third": null, "third_percent": 0, "fourth": null, "fourth_percent": 0}, "nominal_atomic_percent": {"Hf": 22.67, "O": 66.67, "Te": 10.67}, "method": "One cell of this glass, which learned potentials quenched from the melt and DFT then relaxed. One cell's values scatter about the glass's. Springs kept the hot anions from pairing. So fast a quench leaves more disorder than a real glass has, and the composition may really crystallise or unmix. VASP then calculated the cells in r²SCAN+rVV10 at one k-point, without spin. A cell counts as relaxed if no force is over 0.15 eV/Å. A learned potential proposes how the ions follow a strain or a field, and directions in which it slides are pinned. That can leave one cell's modulus a fifth too high. The moduli are Voigt's averages, an upper bound. Neighbours are counted within 1.32 times the cation's usual distance to its three nearest anions, and their means are over the cations. The mean bond length averages each kind of bond's median. The formation energy is from the elements' crystals and molecules, whose runs had their own cutoff and k-meshes, with no correction. The electrons' responses are plain r²SCAN's. The spectrum is of independent electrons on a finer mesh, with the empty bands raised by HSE06's shift. Tauc's line is fitted where α is 30,000 to 200,000 per cm, and no gap is given where it ends well below the cells' lowest transitions. The index is at 633 nm, from ε∞ in a finite field, with that spectrum's dispersion.", "check_against_measurements": {"summary": "Against measurements on dense films and bulk glasses of oxides and oxynitrides, this method's mean error, and its root-mean-square error in a change, were: density 1% low and 5% (45 cases); Young's modulus 18% low and 21% (29 cases); index 1% high and 3% (34 cases); dielectric constant κ 3% low and 37% (76 cases); Tauc gap 13% low and 23% (31 cases, and 1 with no value). Over amorphous materials of all sorts, they were 1% high and 2% for 50 bond lengths, and 1% high and 13% for 53 coordination numbers. No formation energy or thermal conductivity was compared.", "properties": {"density": {"bar": "met", "least_change_taken_as_resolved": "12%"}, "Young's modulus": {"bar": "missed, with an error in a change of 21% (23% among films), against a bar of 11% and 64% for predicting no change", "least_change_taken_as_resolved": "26%"}, "refractive index": {"bar": "missed, with an error in a change of 4.1% among films, against a bar of 3.5% and 19% for predicting no change", "least_change_taken_as_resolved": "7%"}, "dielectric constant κ": {"bar": "missed, with an error in a change of 37% (45% among films), against a bar of 15% and 90% for predicting no change", "least_change_taken_as_resolved": "57%"}, "Tauc gap": {"bar": "missed, with an error in a change of 23%, against a bar of 9% and 39% for predicting no change", "least_change_taken_as_resolved": "26%"}, "mean bond length": {"bar": "missed, with an error in a change of 2.7% among films, against a bar of 2% and 22% for predicting no change", "least_change_taken_as_resolved": "4%"}, "mean coordination number": {"bar": "missed, with an error in a change of 13% (15% among films), against a bar of 10% and 69% for predicting no change", "least_change_taken_as_resolved": "17%"}}}, "atoms_in_the_cell": {"Hf": 23, "O": 68, "Te": 11}, "density_g_per_cm3": 7.146, "youngs_modulus_gpa": 60.656, "mean_coordination": 5.412, "mean_bond_length_angstrom": 2.055, "formation_energy_ev_per_atom": -2.835, "static_dielectric_constant": 14.624, "refractive_index": 2.001, "tauc_gap_ev": 3.942, "bulk_modulus_gpa": 47.127, "shear_modulus_gpa": 23.593, "electronic_dielectric_constant": 3.851, "hse06_gap_between_levels_at_gamma_ev": 4.091, "failures": [], "structure_from_the_learned_potential": {"cubic_cell_side_angstrom": 11.555, "positions_angstrom": {"Hf": [[7.513, 2.402, 4.231], [2.852, 3.058, 0.659], [0.069, 1.931, 1.522], [9.864, 5.085, 4.987], [3.146, 11.008, 1.677], [3.672, 7.386, 5.142], [3.957, 5.541, 2.289], [8.328, 3.478, 7.698], [3.582, 10.213, 6.8], [1.622, 4.153, 4.366], [0.571, 11.395, 7.462], [11.454, 10.388, 2.544], [0.411, 7.804, 6.055], [1.456, 7.559, 2.794], [0.431, 5.719, 0.318], [2.408, 0.465, 10.058], [5.597, 10.575, 4.182], [1.906, 5.304, 7.985], [11.486, 2.923, 7.764], [1.339, 0.92, 4.556], [5.845, 1.333, 7.547], [9.639, 7.893, 2.622], [7.467, 5.265, 2.635]], "O": [[4.922, 0.106, 6.168], [3.522, 7.518, 3.117], [3.446, 2.457, 10.327], [9.782, 2.744, 8.796], [7.841, 5.055, 6.048], [5.801, 6.398, 2.226], [1.734, 9.427, 2.027], [10.853, 8.46, 9.53], [9.941, 2.715, 0.677], [1.234, 7.2, 10.821], [3.906, 1.538, 1.664], [1.211, 4.186, 6.434], [3.602, 10.929, 11.308], [2.486, 8.527, 6.354], [10.298, 11.159, 8.611], [7.162, 2.329, 6.195], [8.949, 1.018, 4.08], [11.263, 11.207, 4.339], [6.09, 1.043, 3.561], [7.447, 10.208, 0.96], [4.476, 0.445, 9.046], [5.865, 5.285, 7.789], [6.93, 2.543, 8.776], [11.422, 8.492, 3.755], [11.203, 6.884, 1.749], [10.283, 6.783, 5.995], [1.349, 0.318, 2.526], [6.84, 11.273, 8.409], [11.477, 5.028, 3.916], [2.095, 6.052, 1.605], [6.682, 8.888, 3.388], [9.323, 9.847, 3.349], [0.517, 2.546, 3.419], [3.537, 0.242, 3.816], [5.644, 6.522, 5.488], [8.817, 6.426, 3.69], [1.038, 10.309, 10.655], [3.514, 5.827, 6.723], [2.874, 3.708, 2.65], [4.801, 10.172, 2.286], [10.506, 0.27, 1.519], [4.746, 9.344, 8.362], [0.913, 6.944, 7.782], [7.326, 10.671, 5.18], [0.948, 3.79, 0.693], [4.442, 2.919, 7.825], [8.024, 7.47, 1.465], [4.61, 9.204, 5.27], [6.202, 3.883, 3.432], [1.658, 6.785, 4.701], [1.972, 11.131, 5.939], [10.183, 5.294, 11.143], [0.173, 1.415, 6.285], [10.207, 9.286, 1.022], [2.633, 2.441, 4.985], [8.357, 5.375, 8.559], [0.945, 1.361, 8.793], [8.533, 9.448, 10.097], [2.285, 10.74, 8.394], [8.743, 3.868, 3.664], [0.681, 4.226, 9.06], [3.682, 5.2, 4.362], [7.827, 4.513, 0.878], [11.331, 9.489, 6.989], [3.387, 5.066, 9.369], [9.995, 3.633, 6.413], [4.198, 4.515, 0.551], [1.571, 1.341, 0.206]], "Te": [[7.35, 6.389, 7.288], [9.086, 10.56, 0.108], [9.204, 10.92, 4.948], [8.995, 3.848, 11.087], [1.235, 8.707, 9.661], [4.938, 4.792, 5.96], [6.344, 8.459, 1.621], [4.708, 3.76, 9.55], [9.619, 9.438, 8.426], [4.261, 2.031, 3.551], [5.565, 10.505, 9.594]]}}, "structure_relaxed_by_dft": {"cubic_cell_side_angstrom": 11.53, "positions_angstrom": {"Hf": [[7.474, 2.416, 4.184], [2.859, 3.037, 0.656], [0.069, 1.937, 1.526], [9.838, 5.079, 4.974], [3.12, 10.995, 1.647], [3.671, 7.37, 5.116], [3.965, 5.514, 2.278], [8.316, 3.437, 7.659], [3.563, 10.196, 6.776], [1.623, 4.19, 4.359], [0.542, 11.369, 7.429], [11.429, 10.365, 2.541], [0.405, 7.794, 6.016], [1.45, 7.532, 2.789], [0.411, 5.692, 0.345], [2.397, 0.467, 10.014], [5.589, 10.55, 4.154], [1.901, 5.312, 7.972], [11.469, 2.926, 7.747], [1.332, 0.935, 4.549], [5.831, 1.311, 7.511], [9.605, 7.902, 2.635], [7.452, 5.303, 2.631]], "O": [[4.899, 0.111, 6.116], [3.511, 7.496, 3.096], [3.467, 2.439, 10.299], [9.767, 2.712, 8.763], [7.826, 5.042, 6.036], [5.776, 6.425, 2.21], [1.728, 9.409, 2.029], [10.928, 8.472, 9.514], [9.896, 2.702, 0.706], [1.242, 7.185, 10.867], [3.907, 1.535, 1.675], [1.219, 4.189, 6.42], [3.637, 10.91, 11.253], [2.457, 8.531, 6.276], [10.289, 11.126, 8.607], [7.147, 2.307, 6.152], [8.919, 1.042, 4.039], [11.239, 11.189, 4.341], [6.068, 1.04, 3.519], [7.449, 10.164, 0.979], [4.416, 0.41, 8.959], [5.871, 5.277, 7.77], [6.928, 2.492, 8.742], [11.411, 8.469, 3.775], [11.163, 6.884, 1.757], [10.262, 6.752, 6.023], [1.332, 0.333, 2.512], [6.781, 11.211, 8.38], [11.44, 5.032, 3.885], [2.068, 5.985, 1.642], [6.665, 8.88, 3.35], [9.312, 9.842, 3.387], [0.511, 2.562, 3.418], [3.502, 0.244, 3.799], [5.641, 6.509, 5.472], [8.796, 6.44, 3.714], [1.079, 10.273, 10.713], [3.517, 5.829, 6.715], [2.897, 3.677, 2.643], [4.77, 10.142, 2.264], [10.475, 0.266, 1.511], [4.686, 9.307, 8.35], [0.939, 6.968, 7.759], [7.32, 10.668, 5.151], [0.94, 3.753, 0.7], [4.447, 2.915, 7.812], [7.994, 7.433, 1.478], [4.605, 9.192, 5.258], [6.164, 3.917, 3.381], [1.659, 6.719, 4.689], [1.976, 11.141, 5.943], [10.143, 5.246, 11.152], [0.155, 1.425, 6.262], [10.169, 9.287, 1.037], [2.631, 2.456, 4.961], [8.35, 5.329, 8.555], [0.961, 1.361, 8.761], [8.591, 9.418, 10.117], [2.21, 10.648, 8.393], [8.706, 3.891, 3.647], [0.665, 4.247, 9.048], [3.682, 5.192, 4.354], [7.808, 4.508, 0.886], [11.268, 9.474, 6.939], [3.39, 5.03, 9.342], [9.98, 3.612, 6.383], [4.19, 4.508, 0.526], [1.6, 1.319, 0.212]], "Te": [[7.375, 6.361, 7.3], [9.068, 10.572, 0.124], [9.185, 10.954, 4.95], [8.951, 3.814, 11.087], [1.315, 8.687, 9.71], [4.937, 4.794, 5.959], [6.325, 8.448, 1.59], [4.714, 3.742, 9.535], [9.644, 9.39, 8.44], [4.245, 2.025, 3.561], [5.502, 10.466, 9.572]]}}, "run_times": ["melt and quench on the learned potential PET-MAD-S 1.6 (with VASP's single points, to correct its pressure), 6 runs (99 to 102 atoms): 5,411 to 10,144 s each on 4 vCPUs (Intel Xeon).", "r²SCAN+rVV10 relaxation in VASP, 6 runs (99 to 102 atoms): 263 to 749 s each on 16 vCPUs (AMD EPYC, Intel Xeon).", "r²SCAN response to a field in VASP, 4 runs (99 to 102 atoms): 736 to 3,347 s each on 16 vCPUs (AMD EPYC, Intel Xeon).", "r²SCAN+rVV10 force constants in VASP, 4 runs (99 to 102 atoms): 582 to 870 s each on 16 vCPUs (AMD EPYC, Intel Xeon).", "r²SCAN+rVV10 elastic constants in VASP, 6 runs (99 to 102 atoms): 529 to 1,197 s each on 16 vCPUs (AMD EPYC, Intel Xeon).", "HSE06 levels in VASP, 4 runs (99 to 102 atoms): 138 to 270 s each on 16 vCPUs (AMD EPYC, Intel Xeon).", "r²SCAN optical spectrum in VASP, 4 runs (99 to 102 atoms): 436 to 2,209 s each on 16 vCPUs (AMD EPYC, Intel Xeon).", "r²SCAN response to a field in VASP (again, by damped steps, as the Born charges had missed their sum rule) (102 atoms): 2,201 s on 16 vCPUs (AMD EPYC)."]}